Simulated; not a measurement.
{"formula": "LaTaO4", "space_group": "Pbca", "property": "electric field gradients and quadrupole couplings", "method": {"name": "r²SCAN", "program": "dft", "known_error": "In our tests on 74 crystals, 83 quadrupole couplings of various elements lay typically 10% from the measured ones, and within 25% four times in five, though small ones can be far off."}, "notes": ["The gradients are for atoms at rest. Vzz is the tensor's principal value of largest size. A coupling is the size of eQVzz/h, for the isotope's tabulated quadrupole moment Q (Stone, IAEA, INDC(NDS)-0833, 2021). A site's number counts its element's sites in the structure's order.", "Spin–orbit coupling is left out, which can move the gradients at and beside Ta. In our tests it moved some heavy elements' by next to nothing, and Bi's in Bi₂Se₃ by over half.", "The remaining notes are on the crystal's structure and ground state.", "A real form can lie above another if it is made at high pressure or temperature. DFT can also misrank two forms, as r²SCAN puts rutile above anatase, and hcp Co above bcc.", "In a wide-gap oxide of Ti, V, Nb, Ta, Mo or W, the gap in r²SCAN is typically 0 to 15% below the measured edge of absorption, by our tests."], "caution": "Some of these results are doubtful; see the notes after them.", "values": {"sites": {"La": {"Vzz_1e21_V_per_m2": 16.3, "asymmetry": 0.2, "Vzz_axis": "along c (towards a neighbouring O)", "isotope": "139La", "quadrupole_coupling_size_MHz": 81.2, "highest_NQR_line_MHz": 17.3}, "Ta": {"Vzz_1e21_V_per_m2": -15.5, "asymmetry": 0.23, "isotope": "181Ta", "quadrupole_coupling_size_MHz": 1185, "highest_NQR_line_MHz": 253}, "O1": {"Vzz_1e21_V_per_m2": -2.39, "asymmetry": 0.04, "isotope": "17O", "quadrupole_coupling_size_MHz": 1.48, "highest_NQR_line_MHz": 0.443}, "O2": {"Vzz_1e21_V_per_m2": 0.87, "asymmetry": 0.42, "isotope": "17O", "quadrupole_coupling_size_MHz": 0.541, "highest_NQR_line_MHz": 0.157}, "O3": {"Vzz_1e21_V_per_m2": 0.78, "asymmetry": 0.8, "isotope": "17O", "quadrupole_coupling_size_MHz": 0.485, "highest_NQR_line_MHz": 0.132}, "O4": {"Vzz_1e21_V_per_m2": -1.54, "asymmetry": 0.51, "isotope": "17O", "quadrupole_coupling_size_MHz": 0.952, "highest_NQR_line_MHz": 0.273}}}, "structure": {"cell": {"a": 7.523, "b": 7.962, "c": 11.1}, "sites": [["La", "8c", 0.247, 0.1275, 0.0262], ["Ta", "8c", 0.0003, 0.6156, 0.7503], ["O", "8c", 0.0021, 0.1265, 0.2472], ["O", "8c", 0.07, 0.122, 0.5801], ["O", "8c", 0.0685, 0.6266, 0.5793], ["O", "8c", 0.2499, 0.126, 0.8067]], "relaxed_in": "r²SCAN", "starting_structure": "a calculated one from the Materials Project"}, "ground_state": {"method": "r²SCAN", "program": "dft", "energy_above_hull_meV_per_atom": 19, "magnetic_order": "none"}, "notes_on_the_results": {"notes": ["Where the asymmetry is near 1, Vzz's sign and axis say little.", "The remaining notes are on the crystal's structure and ground state.", "The crystal's structure is within 0.1 Å of space group Pbcm.", "The crystal lies 19 meV per atom above another structure of this formula, a measured one (COD 1528966) in space group P2_1/c."]}, "run_times": {"this_property": ["r²SCAN single point with electric field gradients (48 atoms, 72 k-points): 23 s on 16 vCPUs (AMD EPYC)."]}}